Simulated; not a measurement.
{"formula": "C10H16", "space_group": "P-42_1c", "property": "relaxed structure and formation energy", "method": {"name": "r²SCAN+rVV10", "program": "dft", "known_error": "On molecular and organic crystals with hydrogen in our tests, none with a Hubbard U, it put 14 formation energies 0.1 eV per atom below their measured enthalpies, and made volumes 5% too small, on average. Its competing phases and elements may have used any of our builds. Put on one zero, their energies agreed within 0.13 meV per atom in nine of ten, but about one magnetic run in fifty ended in another state."}, "notes": ["A learned potential took the relaxation's first steps, and DFT finished it. No distortion of lower symmetry was looked for, except any that an order of spins or orbitals brings, so the crystal may be unstable against one.", "The hull is built from a list of measured and predicted phases of these elements, in the same method. Most of those were relaxed by a learned potential and then loosely by DFT, which in a few left the potential's cell as it was.", "The formation energy leaves out zero-point energy, which matters with so much hydrogen.", "The cohesive energy is relative to free atoms, and not to free molecules.", "An organic compound can lie far above the hull and still keep, since its bonds change only over high barriers.", "The groups are judged by their atoms' distances, and leave out bonds to metals.", "A label such as C1 counts that element's sites, in the structure's order.", "The formation energy is relative to graphite and H₂ molecules.", "Our list of phases has no other structure of this formula, so none was compared.", "In a crystal of molecules, the gap in r²SCAN+rVV10 was typically 35 to 45% narrower than by G₀W₀ in our tests."], "values": {"formation_energy_eV_per_atom": -0.151, "energy_above_hull_meV_per_atom": 47, "cohesive_energy_eV_per_atom": 4.55, "band_gap_eV": 5.48, "gap_is_direct": true, "least_direct_gap_eV": 5.48, "density_g_per_cm3": 1.24, "volume_Å3_per_atom": 7.04, "magnetic_order": "none", "covalent_groups_of_non_metals_per_formula_unit": {"C10H16": 1}, "dimensions_of_bonding": 0, "is_polar": false, "nearest_neighbours_Å": {"C–H": 1.1}, "neighbours": {"C1 and C3": "2 H at 1.10 Å (107° apart) and 2 C at 1.53 Å (C–C–C 110°)", "C2": "1 H at 1.10 Å and 3 C at 1.53 Å", "H1, H2, H3 and H4": "1 C at 1.10 Å"}, "lowest_mixture_of_other_formulas": [{"formula": "CH4", "space_group": "I-43m", "share_of_atoms": 0.769, "formation_energy_eV_per_atom": -0.258, "structure_is_from": "the Materials Project"}, {"formula": "C", "share_of_atoms": 0.231}], "energy_above_that_mixture_meV_per_atom": 47}, "measured": ["Measured at an unlisted temperature: a = 6.600 Å and c = 8.810 Å (Donohue and Goodman, Acta Crystallographica, 1967; COD 9013391). The relaxed volume is 4.6% smaller. In the measured cell, the relaxed fractional coordinates put every atom but H within 0.05 Å of its measured place, and every H within 0.15 Å. A measured place of H is often rough, above all where it was found with X-rays, which hardly see H and put it too near the atom that it is bonded to.", "The measured lattice energy is 71.8 ± 2 kJ/mol, with the calculated vibrational share taken off, from the enthalpy of sublimation (assessed by Dolgonos et al., 2019).", "The measured enthalpy of sublimation is 61.6 kJ/mol, including the enthalpy of the tetragonal–cubic transformation, at 298 K (assessed by Dolgonos et al., 2019).", "Measured: volume 7.38 Å³/atom (diffraction)."], "structure": {"cell": {"a": 6.528, "c": 8.593}, "sites": [["C", "4c", 0, 0, 0.2059], ["C", "8e", 0.0326, 0.1891, 0.1032], ["C", "8e", 0.1557, 0.7782, 0.9992], ["H", "8e", 0.023, 0.133, 0.7183], ["H", "8e", 0.0554, 0.3246, 0.1767], ["H", "8e", 0.1334, 0.6422, 0.926], ["H", "8e", 0.2084, 0.2501, 0.4292]], "relaxed_in": "r²SCAN+rVV10", "before_relaxation": {"source": "a measured one from the Crystallography Open Database", "space_group": "P-42_1c", "cell": {"a": 6.6, "c": 8.81}, "sites": [["C", "4c", 0, 0, 0.2006], ["C", "8e", 0.0296, 0.187, 0.0999], ["C", "8e", 0.158, 0.7813, 0.9991], ["H", "8e", 0.017, 0.141, 0.733], ["H", "8e", 0.054, 0.317, 0.164], ["H", "8e", 0.129, 0.646, 0.936], ["H", "8e", 0.21, 0.263, 0.43]]}}, "notes_on_the_results": {"notes": ["The strongest bonds, judged by their lengths, form separate C₁₀H₁₆ groups, and the shortest contact between those is H–H at 2.24 Å. Between atoms other than H it is C–C at 3.83 Å.", "The relaxed crystal is itself among the listed phases, one from the Materials Project, and the Materials Project or the COD lists a sample in its space group.", "No moments survive from a start with parallel spins.", "The band gap is direct, at Γ."]}, "run_times": {"relaxation_and_ground_state": ["The learned potential PET-MAD, first guess at the structure, which DFT may not use (52 atoms): 20 s on 4 vCPUs (AMD EPYC).", "r²SCAN+rVV10 single point (52 atoms, 36 k-points, spin-polarised): 20 s on 4 vCPUs (AMD EPYC 9R45).", "r²SCAN+rVV10 relaxation, 2 runs (52 atoms): 11 s (96 k-points, 2 steps) and 23 s (36 k-points, 11 steps) on 16 vCPUs (AMD EPYC).", "r²SCAN+rVV10 single point with band energies, 2 runs (52 atoms, 36 k-points): 10 s (bands at 3 k-points) and 35 s (bands at 42 k-points) on 4 vCPUs.", "Together these used 15 vCPU-minutes."]}}